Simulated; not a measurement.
{"formula": "C13H12CrO5", "space_group": "P-1", "property": "orbital make-up of the electronic states", "method": {"name": "r²SCAN+rVV10, with Löwdin's projections of the states", "program": "our DFT code", "known_error": "In our tests on 61 crystals, our DFT code and VASP agreed within 0.05 eV on a centre and 1 point on a share nine times in ten, but another choice of orbitals often changes a share by 10 to 60% of itself, and typically moves a centre by 0.1 eV, or by 0.3 for an early metal's d and 0.7 for a metal's p."}, "notes": ["Our DFT code projects the states on free atoms' orbitals, made orthogonal by Löwdin's method, and our own script averages over energy, so counts and shares are approximate.", "A shell's centre is the mean energy of the middle 80% of its filled states, over all its element's atoms, and its marks are the means around their 10% and 90% points. Its count includes its share of the bonds, so a formally empty shell has one too.", "Energies are from the valence-band top, and states are counted down to −12 eV. A shell may have gaps between its marks, so its centre is a mean and needn't be a level. Weight in a distant band can pull a mark far out, and the centre too.", "The shares of the highest filled and the lowest empty state are means over any states that are degenerate with them. Those within 0.3 eV can differ, since a flatter band nearby can outweigh that state.", "The rest of the states lies in shells that aren't named, such as most elements' outer s, or in no orbital, as between the atoms. Most metals' empty p shells aren't projected on, so their neighbours' counts and shares take in part of that weight.", "The remaining notes are on the crystal's structure and ground state.", "In a crystal of molecules, the gap in r²SCAN+rVV10 was typically 35 to 45% narrower than by G₀W₀ in our tests."], "caution": "Some of these results are doubtful; see the notes after them.", "values": {"filled_shells": {"Cr 3d": {"electrons_per_atom": 5.3, "centre_eV": -1.32, "lower_mark_eV": -5.8, "upper_mark_eV": 0.0}, "H 1s": {"electrons_per_atom": 0.7, "centre_eV": -6.21, "lower_mark_eV": -10.6, "upper_mark_eV": -3.3}, "C 2p": {"electrons_per_atom": 2.7, "centre_eV": -5.72, "lower_mark_eV": -9.7, "upper_mark_eV": -2.6}, "O 2p": {"electrons_per_atom": 4.5, "centre_eV": -5.41, "lower_mark_eV": -9.0, "upper_mark_eV": -1.5}}, "shares_within_0.3_eV_of_the_valence_band_top_percent": {"Cr 3d": 58, "C 2p": 21, "O 2p": 19, "the rest": 2}, "shares_within_0.3_eV_of_the_conduction_band_bottom_percent": {"C 2p": 84, "O 2p": 6, "Cr 3d": 3, "H 1s": 1, "the rest": 6}, "shares_of_the_highest_filled_state_percent": {"Cr 3d": 56, "C 2p": 24, "O 2p": 18, "the rest": 2}, "shares_of_the_lowest_empty_state_percent": {"C 2p": 84, "O 2p": 6, "Cr 3d": 2, "H 1s": 1, "the rest": 6}}, "structure": {"cell": {"a": 7.087, "b": 7.001, "c": 13.685, "alpha": 76.23, "beta": 80.65, "gamma": 63.3}, "sites": [["Cr", "2i", 0.0505, 0.0491, 0.177], ["H", "2i", 0.0837, 0.0623, 0.6064], ["H", "2i", 0.144, 0.4715, 0.8135], ["H", "2i", 0.1551, 0.5683, 0.484], ["H", "2i", 0.2342, 0.158, 0.7292], ["H", "2i", 0.2655, 0.7361, 0.5058], ["H", "2i", 0.3002, 0.5633, 0.9352], ["H", "2i", 0.2908, 0.3018, 0.2442], ["H", "2i", 0.3519, 0.9037, 0.8932], ["H", "2i", 0.3469, 0.4659, 0.5762], ["H", "2i", 0.333, 0.4654, 0.3127], ["H", "2i", 0.353, 0.2094, 0.47], ["H", "2i", 0.4567, 0.0197, 0.3861], ["C", "2i", 0.0353, 0.692, 0.62], ["C", "2i", 0.1109, 0.7556, 0.7003], ["C", "2i", 0.1363, 0.9519, 0.6771], ["C", "2i", 0.1703, 0.6171, 0.7935], ["C", "2i", 0.1309, 0.8063, 0.125], ["C", "2i", 0.2231, 0.0046, 0.7461], ["C", "2i", 0.1883, 0.1531, 0.0685], ["C", "2i", 0.2141, 0.609, 0.5413], ["C", "2i", 0.2601, 0.6693, 0.8628], ["C", "2i", 0.2884, 0.8609, 0.8392], ["C", "2i", 0.2608, 0.3552, 0.3163], ["C", "2i", 0.2949, 0.8978, 0.2398], ["C", "2i", 0.3223, 0.1657, 0.4044], ["O", "2i", 0.0376, 0.4694, 0.3385], ["O", "2i", 0.1393, 0.1226, 0.4269], ["O", "2i", 0.1855, 0.645, 0.0964], ["O", "2i", 0.2776, 0.2143, -0.0011], ["O", "2i", 0.4525, 0.7892, 0.2795]], "relaxed_in": "r²SCAN+rVV10", "starting_structure": "a measured one from the Crystallography Open Database"}, "ground_state": {"method": "r²SCAN+rVV10", "program": "our DFT code", "energy_above_hull_meV_per_atom": 305, "magnetic_order": "none"}, "notes_on_the_results": {"notes": ["What a shell has below the lowest energy that is counted, as in the 2s bands of N, O and F, is left out, so its count can be short. That limit may run through a band here, so the marks and centres of H 1s may depend on it.", "The remaining notes are on the crystal's structure and ground state.", "Its volume ends 5% smaller than in the measured structure from which it began. The calculation leaves out thermal and zero-point expansion."]}, "run_times": {"this_property": ["Our DFT code, r²SCAN+rVV10 single point with density of states (62 atoms, 48 k-points, 405-point k-mesh for the density of states): 4.5 min on 16 vCPUs (Intel Xeon)."]}}